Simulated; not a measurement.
{"formula": "Mn8Si", "space_group": "Fmm2", "property": "magnetic moments under pressure", "method": {"name": "r²SCAN, from cells of slightly less and more volume with the shape and atoms relaxed, at 0 K", "program": "dft", "known_error": "In our tests of r²SCAN on three strongly magnetic metals, the net moment's fall with pressure was within 12% of the measured one in two of them, but three times too small in YFe₂, and in 29 crystals whose d ln m/d ln V was 1 or more, another meta-GGA found no magnetic order in half, and typically differed by a factor of two in the rest."}, "notes": ["r²SCAN can give V, Cr or Mn moments that are too large, or that the real metal lacks, and may then make it far too soft. In one test, on ten metals in which a third or more of the atoms were of those elements and had at least 1 μB, three bulk moduli were 24 to 43% below the measured ones, and the rest within 18%.", "The remaining notes are on the crystal's structure and ground state.", "A non-collinear magnetic order, of which none was calculated, may be lower.", "r²SCAN can give a metal moments that are too large, or that the real one lacks, and can choose the wrong order.", "r²SCAN's large moments on Mn made several metals' volumes over 5% too large in our tests."], "values": {"log_moment_slope_with_log_volume": 0.88, "hydrostatic_bulk_modulus_GPa": 81.9}, "structure": {"cell": {"a": 3.857, "b": 11.646, "c": 10.815}, "sites": [["Mn", "4a", 0, 0, 0], ["Mn", "4a", 0, 0, 0.3303], ["Mn", "8c", 0, 0.163, 0.1619], ["Mn", "8c", 0, 0.1661, 0.5], ["Mn", "8c", 0, 0.1666, 0.8291], ["Si", "4a", 0, 0, 0.6749]], "relaxed_in": "r²SCAN", "starting_structure": "a calculated one from the Alexandria database"}, "ground_state": {"method": "r²SCAN", "program": "dft", "energy_above_hull_meV_per_atom": 52, "magnetic_order": "ferrimagnetic"}, "notes_on_the_results": {"notes": ["With 2% less and more volume (steps of 0.02 in ln V), and the shape and atoms relaxed, in the same magnetic order, the pressure changes by +1.71 and −1.57 GPa, which is a bulk modulus of 81.9 GPa. Each 1% of volume changes a by 0.29%, b by 0.33% and c by 0.38%.", "The integral of the spin density's size, which is 3.19 μB per atom, changes by −1.79% when squeezed and by +1.72% when stretched, so d ln m/d ln V is 0.88. The net moment changes by −0.096 and +0.130 μB per formula unit.", "The remaining notes are on the crystal's structure and ground state.", "The crystal's relaxation began in space group I4/mmm with 9 atoms in the primitive cell, and didn't keep that symmetry."]}, "run_times": {"this_property": ["r²SCAN relaxation in a fixed cell, 8 runs (9 atoms, 900 k-points, spin-polarised): from 18 s (1 step) to 2.2 min (5 steps) on 16 vCPUs, summing to 7.6 min."]}}